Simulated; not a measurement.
{"formula": "SrMgO2", "space_group": "Pnma", "property": "barrier to an ion's migration", "of": {"ion": "O", "charge": -2, "mechanism": "vacancy", "path": "the easiest"}, "method": {"name": "a search for hops in the learned potential PET-MAD, which gave no path to be calculated in r²SCAN", "program": "UPET 0.3.1 and ASE 3.30", "known_error": "For doubly charged ions in crystals without moments we have compared only four barriers with measurements, which plain r²SCAN missed by 0.1 to 0.3 eV, three of them too low."}, "notes": ["Within one search, any second potential only recalculates the energies, with no atom moved, and its figures aren't given here.", "The remaining notes are on the crystal's structure and ground state.", "The gap in r²SCAN is typically 20 to 30% too narrow, by our tests."], "caution": "Some of these results are doubtful; see the notes after them.", "structure": {"cell": {"a": 5.828, "b": 3.35, "c": 11.313}, "sites": [["Sr", "4c", 0.1723, 0.25, 0.1309], ["Mg", "4c", 0.3152, 0.25, 0.8685], ["O", "4c", 0.0712, 0.25, 0.7435], ["O", "4c", 0.25, 0.25, 0.4585]], "relaxed_in": "r²SCAN", "starting_structure": "a calculated one from the Open Quantum Materials Database"}, "values": {"barrier_eV": null}, "ground_state": {"method": "r²SCAN", "program": "dft", "energy_above_hull_meV_per_atom": 104, "magnetic_order": "none"}, "notes_on_the_results": {"notes": ["No barrier is given, since in the learned potential PET-MAD the atoms round the vacancy rearrange too far for it to be followed from site to site, which can be a sign that the crystal itself is unstable. That rests on structures that the potential relaxed and DFT didn't.", "The remaining notes are on the crystal's structure and ground state.", "Started from a learned potential's guess instead, DFT relaxes the crystal into another form, with space group Pnma and 13.22 Å³ per atom, which is 17 meV per atom lower, and which the energy above the hull doesn't count."]}, "run_times": {"this_property": ["The learned potential PET-MAD, relaxations and nudged elastic bands for a vacancy's hops, unfinished (63 atoms): 97 s on 16 vCPUs (AMD EPYC)."]}}